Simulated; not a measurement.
{"formula": "BaSrLaNbO6", "space_group": "P222", "property": "effective masses", "method": {"name": "r²SCAN without spin–orbit coupling or phonons, as the bare bands' conductivity masses, averaged over each edge's carriers at 300 K", "program": "The DFT code and BoltzTraP2 26.3.1", "known_error": "We have no test on bands as narrow as its holes', whose masses depend strongly on the functional, and whose real carriers often hop as small polarons, while in our tests the electrons' masses of 12 semiconductors were 8% off HSE06's."}, "notes": ["A carrier's mass is the harmonic mean over directions.", "The distance to the next band is the least at one k-point, among the states within 0.1 eV of the edge.", "Coordinates of k are in the reciprocal axes of the conventional cell.", "The remaining notes are on the crystal's structure and ground state.", "In a wide-gap oxide of Ti, V, Nb, Ta, Mo or W, the gap in r²SCAN is typically 0 to 15% below the measured edge of absorption, by our tests."], "caution": "Some of these results are doubtful; see the notes after them.", "values": {"electron_mass_mₑ": 0.99, "electron_masses_by_direction_mₑ": {"along b": 0.66, "along a": 0.7, "along c": 14}, "electron_density_of_states_mass_mₑ": 2.0, "effective_density_of_conduction_states_at_300_K_per_cm3": 7.3e+19, "conduction_bottom_at": "Γ", "distance_to_the_next_conduction_band_eV": 0.01, "hole_mass_mₑ": 6.0, "hole_masses_by_direction_mₑ": {"along a": 5.5, "along c": 5.8, "along b": 6.9}, "hole_density_of_states_mass_mₑ": 9.2, "effective_density_of_valence_states_at_300_K_per_cm3": 7e+20, "valence_top_at": "near k = (0.13, 0.03, 0.11)", "distance_to_the_next_valence_band_eV": 0.0}, "structure": {"cell": {"a": 8.595, "b": 8.589, "c": 8.534}, "sites": [["Ba", "1a", 0, 0, 0], ["Ba", "1b", 0.5, 0, 0], ["Ba", "1c", 0, 0.5, 0], ["Ba", "1g", 0, 0.5, 0.5], ["Sr", "1d", 0, 0, 0.5], ["Sr", "1e", 0.5, 0.5, 0], ["Sr", "1f", 0.5, 0, 0.5], ["Sr", "1h", 0.5, 0.5, 0.5], ["La", "4u", 0.2519, 0.251, 0.2507], ["Nb", "4u", 0.2533, 0.2488, 0.745], ["O", "4u", 0.0241, 0.2713, 0.7851], ["O", "4u", 0.2036, 0.207, 0.5208], ["O", "4u", 0.2406, 0.022, 0.7927], ["O", "4u", 0.2738, 0.4775, 0.7006], ["O", "4u", 0.2968, 0.2905, 0.9741], ["O", "4u", 0.4795, 0.2244, 0.6972]], "relaxed_in": "r²SCAN", "starting_structure": "a calculated one from the Materials Project"}, "ground_state": {"method": "r²SCAN", "program": "dft", "energy_above_hull_meV_per_atom": 38, "magnetic_order": "none"}, "notes_on_the_results": {"notes": ["HSE06 puts the valence top at Γ, so the holes' masses may differ from these."]}, "run_times": {"this_property": ["r²SCAN single point with band energies, 6 runs (40 atoms, 3×3×3 k-mesh): from 23 s (bands at 6 k-points) to 9.4 min (bands at 320 k-points) on 16 vCPUs, summing to 21 min.", "r²SCAN single point with band energies (40 atoms, 3×3×3 k-mesh, bands at 1 k-point): 56 s on 4 vCPUs (Intel Xeon).", "BoltzTraP2, band interpolation and Boltzmann transport (40 atoms, 24 bands, 402 irreducible k-points): 12 s on 4 vCPUs (Intel Xeon).", "Together these used 5.6 vCPU-hours."]}}